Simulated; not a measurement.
{"series": "Si on the C site of 4H-SiC in a stack of Al₂O₃ on 4H-SiC(0001), by its depth at interface 2, the C face, (000-1), of 4H-SiC under Al₂O₃", "what_changes": "its depth, and with it the local bonds and strain, and the potential of any built-in field, which in a glass is an accident of this small cell", "about": "These values are gathered from the members' own records, and the series may have further members that aren't given here. A pair of members is compared in the methods that have both. The methods disagree on it if two put it in opposite orders, each by more than any stated margin, and it's otherwise too close to tell if one is within that margin. Signs are counted likewise. A percentage is null where the mean size is within the margin. Agreement between methods doesn't show that they're right.", "quantities": [{"quantity": "the level +2/+1, in eV over the valence edge of 4H-SiC", "methods_and_checks": ["Plane-wave PAW DFT, with waves that fade out about a cutoff of 510 eV and end at 561, the one k-point (¼, ¼, ¼) and 0.01 eV of Gaussian smearing. The meta-GGA r²SCAN and the screened hybrid HSE06 each relaxed all the atoms, at a fixed lattice. Each cell is a periodic stack of 200 to 350 atoms or so, and a charge's images are corrected for in a model of layered dielectrics. Each charge has the lowest form that a search found near that site with the charge kept at the defect. Where a level lies outside the stack's gap, one of its charges is only metastable, and may lie several eV over a form that gives its carrier to the bands. A layer's band edges are calculated apart, in the same functional on a k-mesh, and lined up by the potential at its inner atoms. They are the bulk material's, and lack a thin layer's confinement, though a monolayer's are those of the lone sheet. A crystal's have r²SCAN's shift from spin–orbit coupling, which nothing else has, and a glass's lie in the tails of its bands. Against 10 measured levels of dangling bonds at Si and SiC under SiO₂, HSE06 was 0.58 eV off on average (28% of the gap). That failed our check, as it did no better between like cases than predicting no change. On Si its +1/0 levels were on average 0.31 eV too low (28%), and its 0/−1 levels 0.13 eV too high (12%). On SiC those of a C adatom over a second-layer C, which may not be the measured centre, were 2.01 eV too high (62%). On the hollow site, which was tried afterwards, its +1/0 level was 0.43 eV too low (13%), and its 0/−1 level 0.92 eV too high (28%). Against 46 measured levels of main-group defects in bulk crystals, placed in the middle of such stacks' channels, HSE06 gave a value for 43, and was 0.13 eV off on average (7% of the gap). That missed our marks, but beat predicting no change between like cases. Against 24 measured levels of transition metals placed likewise, HSE06 was 0.18 eV off on average (13% of the gap). That passed our check. Against 9 measured levels in insulators, which are less surely assigned, HSE06 gave a value for 7, and was 0.54 eV off on average (8% of the insulator's calculated gap), mostly too low. That missed our marks, but beat predicting no change between like cases. Against 36 measured valence offsets at insulators, HSE06 was 0.73 eV off on average (36% of their size), mostly too low. That missed our marks, but beat predicting no change between like cases. HSE06's isotropic hyperfine couplings were a median of 22% from 9 measured ones. That missed our marks, but beat predicting no change between like cases. On Al₂O₃ on 4H-SiC(0001): The disorder of so small a cell leaves a built-in field of about 0.9 V/nm in the film, in HSE06, which shifts its levels with depth."], "members": [{"member": "0.5 Å into the 4H-SiC from interface 2, the C face, (000-1), of 4H-SiC under Al₂O₃ (at C7, which was bonded to three Si and one O)", "note": "A cell of twice the area moves HSE06's energy of charge +1 by -0.16 eV, so the values aren't converged to better than that. In a cell of twice the area, charge −1 relaxed to other bonds, which is part of its change there.", "HSE06": 0.18, "HISS": 0.32, "TASK": -0.08, "r²SCAN": -0.08}, {"member": "3.2 Å into the 4H-SiC from interface 2, the C face, (000-1), of 4H-SiC under Al₂O₃ (at C38, which was bonded to four Si)", "HSE06": -0.18, "HISS": -0.17, "TASK": -0.34, "r²SCAN": -0.22}, {"member": "5.8 Å into the 4H-SiC from interface 2, the C face, (000-1), of 4H-SiC under Al₂O₃ (at C69, which was bonded to four Si)", "HSE06": -0.24, "HISS": -0.2, "TASK": -0.41, "r²SCAN": -0.3}], "agreement": {"margin": 0.05, "HISS against HSE06": {"on_each_member's_sign": {"agree": 3, "disagree": 0}, "on_each_pair's_order": {"agree": 2, "disagree": 0, "too_close_to_tell": 1}, "mean_difference": 0.0633, "mean_absolute_difference_as_percent_of_the_mean_size": 31.7, "mean_absolute_difference_in_changes_between_members_as_percent_of_their_mean_size": 31.0}, "TASK against HSE06": {"on_each_member's_sign": {"agree": 2, "disagree": 1}, "on_each_pair's_order": {"agree": 3, "disagree": 0}, "mean_difference": -0.197, "mean_absolute_difference_as_percent_of_the_mean_size": 98.3, "mean_absolute_difference_in_changes_between_members_as_percent_of_their_mean_size": 23.8}, "r²SCAN against HSE06": {"on_each_member's_sign": {"agree": 2, "disagree": 1}, "on_each_pair's_order": {"agree": 3, "disagree": 0}, "mean_difference": -0.12, "mean_absolute_difference_as_percent_of_the_mean_size": 60.0, "mean_absolute_difference_in_changes_between_members_as_percent_of_their_mean_size": 52.4}}}, {"quantity": "the level +1/0, in eV over the valence edge of 4H-SiC", "methods_and_checks": ["Plane-wave PAW DFT, with waves that fade out about a cutoff of 510 eV and end at 561, the one k-point (¼, ¼, ¼) and 0.01 eV of Gaussian smearing. The meta-GGA r²SCAN and the screened hybrid HSE06 each relaxed all the atoms, at a fixed lattice. Each cell is a periodic stack of 200 to 350 atoms or so, and a charge's images are corrected for in a model of layered dielectrics. Each charge has the lowest form that a search found near that site with the charge kept at the defect. Where a level lies outside the stack's gap, one of its charges is only metastable, and may lie several eV over a form that gives its carrier to the bands. A layer's band edges are calculated apart, in the same functional on a k-mesh, and lined up by the potential at its inner atoms. They are the bulk material's, and lack a thin layer's confinement, though a monolayer's are those of the lone sheet. A crystal's have r²SCAN's shift from spin–orbit coupling, which nothing else has, and a glass's lie in the tails of its bands. Against 10 measured levels of dangling bonds at Si and SiC under SiO₂, HSE06 was 0.58 eV off on average (28% of the gap). That failed our check, as it did no better between like cases than predicting no change. On Si its +1/0 levels were on average 0.31 eV too low (28%), and its 0/−1 levels 0.13 eV too high (12%). On SiC those of a C adatom over a second-layer C, which may not be the measured centre, were 2.01 eV too high (62%). On the hollow site, which was tried afterwards, its +1/0 level was 0.43 eV too low (13%), and its 0/−1 level 0.92 eV too high (28%). Against 46 measured levels of main-group defects in bulk crystals, placed in the middle of such stacks' channels, HSE06 gave a value for 43, and was 0.13 eV off on average (7% of the gap). That missed our marks, but beat predicting no change between like cases. Against 24 measured levels of transition metals placed likewise, HSE06 was 0.18 eV off on average (13% of the gap). That passed our check. Against 9 measured levels in insulators, which are less surely assigned, HSE06 gave a value for 7, and was 0.54 eV off on average (8% of the insulator's calculated gap), mostly too low. That missed our marks, but beat predicting no change between like cases. Against 36 measured valence offsets at insulators, HSE06 was 0.73 eV off on average (36% of their size), mostly too low. That missed our marks, but beat predicting no change between like cases. HSE06's isotropic hyperfine couplings were a median of 22% from 9 measured ones. That missed our marks, but beat predicting no change between like cases. On Al₂O₃ on 4H-SiC(0001): The disorder of so small a cell leaves a built-in field of about 0.9 V/nm in the film, in HSE06, which shifts its levels with depth."], "members": [{"member": "0.5 Å into the 4H-SiC from interface 2, the C face, (000-1), of 4H-SiC under Al₂O₃ (at C7, which was bonded to three Si and one O)", "note": "A cell of twice the area moves HSE06's energy of charge +1 by -0.16 eV, so the values aren't converged to better than that. In a cell of twice the area, charge −1 relaxed to other bonds, which is part of its change there.", "HSE06": 0.54, "HISS": 0.66, "TASK": 0.34, "r²SCAN": 0.31}, {"member": "3.2 Å into the 4H-SiC from interface 2, the C face, (000-1), of 4H-SiC under Al₂O₃ (at C38, which was bonded to four Si)", "HSE06": 0.35, "HISS": 0.49, "TASK": 0.11, "r²SCAN": 0.15}, {"member": "5.8 Å into the 4H-SiC from interface 2, the C face, (000-1), of 4H-SiC under Al₂O₃ (at C69, which was bonded to four Si)", "HSE06": 0.32, "HISS": 0.47, "TASK": 0.08, "r²SCAN": 0.11}], "agreement": {"margin": 0.05, "HISS against HSE06": {"on_each_member's_sign": {"agree": 3, "disagree": 0}, "on_each_pair's_order": {"agree": 2, "disagree": 0, "too_close_to_tell": 1}, "mean_difference": 0.137, "mean_absolute_difference_as_percent_of_the_mean_size": 33.9, "mean_absolute_difference_in_changes_between_members_as_percent_of_their_mean_size": 13.6}, "TASK against HSE06": {"on_each_member's_sign": {"agree": 3, "disagree": 0}, "on_each_pair's_order": {"agree": 2, "disagree": 0, "too_close_to_tell": 1}, "mean_difference": -0.227, "mean_absolute_difference_as_percent_of_the_mean_size": 56.2, "mean_absolute_difference_in_changes_between_members_as_percent_of_their_mean_size": 18.2}, "r²SCAN against HSE06": {"on_each_member's_sign": {"agree": 3, "disagree": 0}, "on_each_pair's_order": {"agree": 2, "disagree": 0, "too_close_to_tell": 1}, "mean_difference": -0.213, "mean_absolute_difference_as_percent_of_the_mean_size": 52.9, "mean_absolute_difference_in_changes_between_members_as_percent_of_their_mean_size": 13.6}}}, {"quantity": "the formation energy of charge +2, in eV, with atoms exchanged with their elements and the Fermi level at the valence edge of 4H-SiC", "methods_and_checks": ["Plane-wave PAW DFT, with waves that fade out about a cutoff of 510 eV and end at 561, the one k-point (¼, ¼, ¼) and 0.01 eV of Gaussian smearing. The meta-GGA r²SCAN and the screened hybrid HSE06 each relaxed all the atoms, at a fixed lattice. Each cell is a periodic stack of 200 to 350 atoms or so, and a charge's images are corrected for in a model of layered dielectrics. Each charge has the lowest form that a search found near that site with the charge kept at the defect. Where a level lies outside the stack's gap, one of its charges is only metastable, and may lie several eV over a form that gives its carrier to the bands. A layer's band edges are calculated apart, in the same functional on a k-mesh, and lined up by the potential at its inner atoms. They are the bulk material's, and lack a thin layer's confinement, though a monolayer's are those of the lone sheet. A crystal's have r²SCAN's shift from spin–orbit coupling, which nothing else has, and a glass's lie in the tails of its bands. Against 10 measured levels of dangling bonds at Si and SiC under SiO₂, HSE06 was 0.58 eV off on average (28% of the gap). That failed our check, as it did no better between like cases than predicting no change. On Si its +1/0 levels were on average 0.31 eV too low (28%), and its 0/−1 levels 0.13 eV too high (12%). On SiC those of a C adatom over a second-layer C, which may not be the measured centre, were 2.01 eV too high (62%). On the hollow site, which was tried afterwards, its +1/0 level was 0.43 eV too low (13%), and its 0/−1 level 0.92 eV too high (28%). Against 46 measured levels of main-group defects in bulk crystals, placed in the middle of such stacks' channels, HSE06 gave a value for 43, and was 0.13 eV off on average (7% of the gap). That missed our marks, but beat predicting no change between like cases. Against 24 measured levels of transition metals placed likewise, HSE06 was 0.18 eV off on average (13% of the gap). That passed our check. Against 9 measured levels in insulators, which are less surely assigned, HSE06 gave a value for 7, and was 0.54 eV off on average (8% of the insulator's calculated gap), mostly too low. That missed our marks, but beat predicting no change between like cases. Against 36 measured valence offsets at insulators, HSE06 was 0.73 eV off on average (36% of their size), mostly too low. That missed our marks, but beat predicting no change between like cases. HSE06's isotropic hyperfine couplings were a median of 22% from 9 measured ones. That missed our marks, but beat predicting no change between like cases. On Al₂O₃ on 4H-SiC(0001): The disorder of so small a cell leaves a built-in field of about 0.9 V/nm in the film, in HSE06, which shifts its levels with depth."], "members": [{"member": "0.5 Å into the 4H-SiC from interface 2, the C face, (000-1), of 4H-SiC under Al₂O₃ (at C7, which was bonded to three Si and one O)", "note": "A cell of twice the area moves HSE06's energy of charge +1 by -0.16 eV, so the values aren't converged to better than that. In a cell of twice the area, charge −1 relaxed to other bonds, which is part of its change there.", "HSE06": 0.21, "HISS": -0.08, "r²SCAN": 0.69}, {"member": "3.2 Å into the 4H-SiC from interface 2, the C face, (000-1), of 4H-SiC under Al₂O₃ (at C38, which was bonded to four Si)", "HSE06": 3.26, "HISS": 3.17, "r²SCAN": 3.63}, {"member": "5.8 Å into the 4H-SiC from interface 2, the C face, (000-1), of 4H-SiC under Al₂O₃ (at C69, which was bonded to four Si)", "HSE06": 3.82, "HISS": 3.75, "r²SCAN": 4.24}], "agreement": {"margin": 0.05, "all methods": {"on_each_member's_sign": {"agree": 2, "disagree": 1}, "on_each_pair's_order": {"agree": 3, "disagree": 0}}, "HISS against HSE06": {"on_each_member's_sign": {"agree": 2, "disagree": 1}, "on_each_pair's_order": {"agree": 3, "disagree": 0}, "mean_difference": -0.15, "mean_absolute_difference_as_percent_of_the_mean_size": 6.2, "mean_absolute_difference_in_changes_between_members_as_percent_of_their_mean_size": 6.1}, "r²SCAN against HSE06": {"on_each_member's_sign": {"agree": 3, "disagree": 0}, "on_each_pair's_order": {"agree": 3, "disagree": 0}, "mean_difference": 0.423, "mean_absolute_difference_as_percent_of_the_mean_size": 17.4, "mean_absolute_difference_in_changes_between_members_as_percent_of_their_mean_size": 3.0}}}, {"quantity": "the formation energy of charge +1, in eV, with atoms exchanged with their elements and the Fermi level at the valence edge of 4H-SiC", "methods_and_checks": ["Plane-wave PAW DFT, with waves that fade out about a cutoff of 510 eV and end at 561, the one k-point (¼, ¼, ¼) and 0.01 eV of Gaussian smearing. The meta-GGA r²SCAN and the screened hybrid HSE06 each relaxed all the atoms, at a fixed lattice. Each cell is a periodic stack of 200 to 350 atoms or so, and a charge's images are corrected for in a model of layered dielectrics. Each charge has the lowest form that a search found near that site with the charge kept at the defect. Where a level lies outside the stack's gap, one of its charges is only metastable, and may lie several eV over a form that gives its carrier to the bands. A layer's band edges are calculated apart, in the same functional on a k-mesh, and lined up by the potential at its inner atoms. They are the bulk material's, and lack a thin layer's confinement, though a monolayer's are those of the lone sheet. A crystal's have r²SCAN's shift from spin–orbit coupling, which nothing else has, and a glass's lie in the tails of its bands. Against 10 measured levels of dangling bonds at Si and SiC under SiO₂, HSE06 was 0.58 eV off on average (28% of the gap). That failed our check, as it did no better between like cases than predicting no change. On Si its +1/0 levels were on average 0.31 eV too low (28%), and its 0/−1 levels 0.13 eV too high (12%). On SiC those of a C adatom over a second-layer C, which may not be the measured centre, were 2.01 eV too high (62%). On the hollow site, which was tried afterwards, its +1/0 level was 0.43 eV too low (13%), and its 0/−1 level 0.92 eV too high (28%). Against 46 measured levels of main-group defects in bulk crystals, placed in the middle of such stacks' channels, HSE06 gave a value for 43, and was 0.13 eV off on average (7% of the gap). That missed our marks, but beat predicting no change between like cases. Against 24 measured levels of transition metals placed likewise, HSE06 was 0.18 eV off on average (13% of the gap). That passed our check. Against 9 measured levels in insulators, which are less surely assigned, HSE06 gave a value for 7, and was 0.54 eV off on average (8% of the insulator's calculated gap), mostly too low. That missed our marks, but beat predicting no change between like cases. Against 36 measured valence offsets at insulators, HSE06 was 0.73 eV off on average (36% of their size), mostly too low. That missed our marks, but beat predicting no change between like cases. HSE06's isotropic hyperfine couplings were a median of 22% from 9 measured ones. That missed our marks, but beat predicting no change between like cases. On Al₂O₃ on 4H-SiC(0001): The disorder of so small a cell leaves a built-in field of about 0.9 V/nm in the film, in HSE06, which shifts its levels with depth."], "members": [{"member": "0.5 Å into the 4H-SiC from interface 2, the C face, (000-1), of 4H-SiC under Al₂O₃ (at C7, which was bonded to three Si and one O)", "note": "A cell of twice the area moves HSE06's energy of charge +1 by -0.16 eV, so the values aren't converged to better than that. In a cell of twice the area, charge −1 relaxed to other bonds, which is part of its change there.", "HSE06": 0.39, "HISS": 0.24, "r²SCAN": 0.61}, {"member": "3.2 Å into the 4H-SiC from interface 2, the C face, (000-1), of 4H-SiC under Al₂O₃ (at C38, which was bonded to four Si)", "HSE06": 3.08, "HISS": 3.01, "r²SCAN": 3.41}, {"member": "5.8 Å into the 4H-SiC from interface 2, the C face, (000-1), of 4H-SiC under Al₂O₃ (at C69, which was bonded to four Si)", "HSE06": 3.59, "HISS": 3.55, "r²SCAN": 3.94}], "agreement": {"margin": 0.05, "all methods": {"on_each_member's_sign": {"agree": 3, "disagree": 0}, "on_each_pair's_order": {"agree": 3, "disagree": 0}}, "HISS against HSE06": {"on_each_member's_sign": {"agree": 3, "disagree": 0}, "on_each_pair's_order": {"agree": 3, "disagree": 0}, "mean_difference": -0.0867, "mean_absolute_difference_as_percent_of_the_mean_size": 3.7, "mean_absolute_difference_in_changes_between_members_as_percent_of_their_mean_size": 3.4}, "r²SCAN against HSE06": {"on_each_member's_sign": {"agree": 3, "disagree": 0}, "on_each_pair's_order": {"agree": 3, "disagree": 0}, "mean_difference": 0.3, "mean_absolute_difference_as_percent_of_the_mean_size": 12.7, "mean_absolute_difference_in_changes_between_members_as_percent_of_their_mean_size": 4.1}}}, {"quantity": "the formation energy of charge 0, in eV, with atoms exchanged with their elements", "methods_and_checks": ["Plane-wave PAW DFT, with waves that fade out about a cutoff of 510 eV and end at 561, the one k-point (¼, ¼, ¼) and 0.01 eV of Gaussian smearing. The meta-GGA r²SCAN and the screened hybrid HSE06 each relaxed all the atoms, at a fixed lattice. Each cell is a periodic stack of 200 to 350 atoms or so, and a charge's images are corrected for in a model of layered dielectrics. Each charge has the lowest form that a search found near that site with the charge kept at the defect. Where a level lies outside the stack's gap, one of its charges is only metastable, and may lie several eV over a form that gives its carrier to the bands. A layer's band edges are calculated apart, in the same functional on a k-mesh, and lined up by the potential at its inner atoms. They are the bulk material's, and lack a thin layer's confinement, though a monolayer's are those of the lone sheet. A crystal's have r²SCAN's shift from spin–orbit coupling, which nothing else has, and a glass's lie in the tails of its bands. Against 10 measured levels of dangling bonds at Si and SiC under SiO₂, HSE06 was 0.58 eV off on average (28% of the gap). That failed our check, as it did no better between like cases than predicting no change. On Si its +1/0 levels were on average 0.31 eV too low (28%), and its 0/−1 levels 0.13 eV too high (12%). On SiC those of a C adatom over a second-layer C, which may not be the measured centre, were 2.01 eV too high (62%). On the hollow site, which was tried afterwards, its +1/0 level was 0.43 eV too low (13%), and its 0/−1 level 0.92 eV too high (28%). Against 46 measured levels of main-group defects in bulk crystals, placed in the middle of such stacks' channels, HSE06 gave a value for 43, and was 0.13 eV off on average (7% of the gap). That missed our marks, but beat predicting no change between like cases. Against 24 measured levels of transition metals placed likewise, HSE06 was 0.18 eV off on average (13% of the gap). That passed our check. Against 9 measured levels in insulators, which are less surely assigned, HSE06 gave a value for 7, and was 0.54 eV off on average (8% of the insulator's calculated gap), mostly too low. That missed our marks, but beat predicting no change between like cases. Against 36 measured valence offsets at insulators, HSE06 was 0.73 eV off on average (36% of their size), mostly too low. That missed our marks, but beat predicting no change between like cases. HSE06's isotropic hyperfine couplings were a median of 22% from 9 measured ones. That missed our marks, but beat predicting no change between like cases. On Al₂O₃ on 4H-SiC(0001): The disorder of so small a cell leaves a built-in field of about 0.9 V/nm in the film, in HSE06, which shifts its levels with depth."], "members": [{"member": "0.5 Å into the 4H-SiC from interface 2, the C face, (000-1), of 4H-SiC under Al₂O₃ (at C7, which was bonded to three Si and one O)", "note": "A cell of twice the area moves HSE06's energy of charge +1 by -0.16 eV, so the values aren't converged to better than that. In a cell of twice the area, charge −1 relaxed to other bonds, which is part of its change there.", "HSE06": 0.92, "HISS": 0.9, "r²SCAN": 0.92}, {"member": "3.2 Å into the 4H-SiC from interface 2, the C face, (000-1), of 4H-SiC under Al₂O₃ (at C38, which was bonded to four Si)", "HSE06": 3.43, "HISS": 3.5, "r²SCAN": 3.55}, {"member": "5.8 Å into the 4H-SiC from interface 2, the C face, (000-1), of 4H-SiC under Al₂O₃ (at C69, which was bonded to four Si)", "HSE06": 3.91, "HISS": 4.01, "r²SCAN": 4.05}], "agreement": {"margin": 0.05, "all methods": {"on_each_member's_sign": {"agree": 3, "disagree": 0}, "on_each_pair's_order": {"agree": 3, "disagree": 0}}, "HISS against HSE06": {"on_each_member's_sign": {"agree": 3, "disagree": 0}, "on_each_pair's_order": {"agree": 3, "disagree": 0}, "mean_difference": 0.05, "mean_absolute_difference_as_percent_of_the_mean_size": 2.3, "mean_absolute_difference_in_changes_between_members_as_percent_of_their_mean_size": 4.0}, "r²SCAN against HSE06": {"on_each_member's_sign": {"agree": 3, "disagree": 0}, "on_each_pair's_order": {"agree": 3, "disagree": 0}, "mean_difference": 0.0867, "mean_absolute_difference_as_percent_of_the_mean_size": 3.1, "mean_absolute_difference_in_changes_between_members_as_percent_of_their_mean_size": 4.7}}}]}